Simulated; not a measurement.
{"formula": "Ti3NbO8", "space_group": "C2/m", "property": "refractive index and optical absorption", "method": {"name": "r²SCAN+U by independent particles, moved to HSE06's gap, without excitons, local fields, phonons or spin–orbit coupling", "program": "dft", "known_error": "We have no test on magnets, and in our tests on 54 other crystals with direct gaps over 1.2 eV, it missed the refractive index measured below the gap by 3% on average."}, "notes": ["HSE06 can hold up moments and open a false gap in a compound that is really a metal, as many with one d electron or a mixed valence are.", "The onsets share the error of HSE06's gap. In our tests on seven magnetic oxides of Ti or V, HSE06's gap was 0.9 to 2.2 eV wider than the measured one.", "The remaining notes are on the crystal's structure and ground state.", "r²SCAN+U can choose the wrong magnetic order, or give one to a crystal that really has none.", "A U can give moments to a compound with one d electron that really has none, as it does the metal SrVO₃, and VO₂, whose ions really pair."], "caution": "Some of these results are doubtful; see the notes after them.", "structure": {"cell": {"a": 18.656, "b": 6.01, "c": 4.665, "beta": 90.37}, "sites": [["Ti", "4e", 0.25, 0.25, 0], ["Ti", "4g", 0, 0.2426, 0], ["Ti", "4i", 0.1262, 0, 0.5067], ["Nb", "4i", 0.3761, 0, 0.5051], ["O", "4i", 0.0479, 0, 0.1942], ["O", "4i", 0.2009, 0, 0.8111], ["O", "4i", 0.2977, 0, 0.1961], ["O", "4i", 0.4514, 0, 0.8051], ["O", "8j", 0.0744, 0.2593, 0.705], ["O", "8j", 0.1758, 0.2581, 0.2982]], "relaxed_in": "r²SCAN+U (U = 1.4 eV on Ti)", "starting_structure": "a calculated one from the Alexandria database"}, "values": {"refractive_index_at_long_wavelengths": 2.59, "electronic_permittivity": 6.71, "refractive_index_at_589_nm": 2.69, "refractive_index_at_589_nm_by_polarisation": {"at 44° from c": 2.41, "at 4° from b": 2.81, "at 44° from a": 2.9}, "birefringence_at_long_wavelengths": 0.447, "birefringence_at_589_nm": 0.49, "abbe_number": null, "onset_of_direct_absorption_at_1_per_μm_eV": 1.26, "onset_above_band_gap_eV": 0.22, "onset_of_direct_absorption_at_10_per_μm_eV": 1.88, "direct_absorption_at_589_nm_per_μm": 11, "efficiency_of_an_ideal_solar_cell_0.5_μm_thick_by_direct_absorption_percent": 25.0}, "ground_state": {"method": "r²SCAN+U", "program": "dft", "energy_above_hull_meV_per_atom": 6, "magnetic_order": "antiferromagnetic"}, "notes_on_the_results": {"notes": ["Every transition is moved up by 0.66 eV, which makes the least direct gap 1.10 eV, as in HSE06. The band gap in HSE06 is 1.04 eV, and without phonons nothing is absorbed between the two.", "The transition across r²SCAN+U's least direct gap is forbidden or nearly so: its Kane energy 2|p|²/m is under 0.01 eV. No transition at that point up to 3.0 eV higher has a mean Kane energy of 1 eV.", "Some polarisation reaches 1 per μm at 1.22 eV, and at 1.30 eV all of them do, a spread of 0.09 eV. The first polarisation lies at 45° from c and the last at 45° from c, 90° apart.", "Up to 8 eV, the mean ε₂, smoothed, has peaks of 3.7 at 2.2 eV and 9.0 at 5.1 eV.", "Light of 589 nm lies above the direct gap, so the index there is the real part of a complex one, which we haven't tested and which can change fast with the wavelength. The mean index doesn't rise from 656 nm to 486, where it is 2.70 and 2.18, so it has no Abbe number.", "Sunlight (AM1.5G) offers 46.2 mA/cm² above the band gap of 1.04 eV, of which a film 500 nm thick on a mirror, with no reflection at its front, absorbs 36.7 by direct transitions. With only the radiative loss of a perfect absorber with that gap, a film's efficiency would be 25.0%. That is as uncertain as the absorption near the edge.", "The shift exceeds the gap that it corrects, so the strength of the absorption near the edge is uncertain. Where that absorption is strong, the index is uncertain too, even at long wavelengths. In a magnet one shift for all transitions is crude, and those within an ion's own shell, which colour many such crystals, are missing. Its magnetic order, with its orbitals, has less symmetry than the given structure, and so adds to any difference between polarisations. Domains, or warmth, would average that part out."]}, "run_times": {"this_property": ["HSE06 single point with band energies (48 atoms, 18 k-points, bands at 9 k-points, spin-polarised): 2.0 min on 32 vCPUs (AMD EPYC).", "r²SCAN+U single point with independent-particle optics, 2 runs (48 atoms, 75 k-points, spin-polarised): 77 s (1 k-point for the optics, 134 empty bands) and 1.9 h (203 empty bands) on 16 vCPUs (AMD EPYC).", "Together these used 32 vCPU-hours."]}}